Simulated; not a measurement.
{"formula": "CaBe2P2", "space_group": "P-3m1", "property": "lattice thermal conductivity", "of": {"temperature_K": 600}, "method": {"name": "the phonons' Boltzmann equation with three-phonon, four-phonon and isotope scattering, and wave-like tunnelling between branches, on forces from r²SCAN", "program": "The DFT code, phono3py 4.13 and FourPhonon 1.3, with our own scripts for the force constants", "known_error": "In our test of r²SCAN near 300 K on 44 crystals that are bonded in three dimensions, it lay typically 13% above single crystals' measured values and 50% above polycrystals', and one in ten was off by a factor of 2."}, "notes": ["The conductivity is a mean over directions, for the perfect lattice as it is at 0 K, whether or not that survives to this temperature.", "The force constants were fitted to the forces in 114 randomly displaced supercells, with Born charges found by perturbation theory with r²SCAN.", "The strongest bonds set the cubic forces' share, which says little of a loosely held atom.", "The carriers' medians are weighted by the heat that each mode carries, and that of the free path needn't be the product of the other two. These medians follow whichever modes still carry the heat, so more scattering can raise them.", "Branches are counted from the lowest at each wavevector.", "The phonons' mesh has 2,601 wavevectors, and a listed mode's share of the heat is that of all its equivalent wavevectors together. The modes nearest Γ also stand for the longer waves that the mesh misses, so their shares, and those of the lowest frequencies, depend on the mesh.", "Tunnelling between branches is in the conductivity, and is left out of the shares of the heat and of the medians.", "The grains' walls are taken to scatter every phonon. The values by axis within one grain include tunnelling.", "The crystal is taken as perfectly ordered, and any mixing of its elements on one kind of site, as in a solid solution, would usually lower the conductivity, and greatly if their masses differ widely.", "Wavevectors q are in the reciprocal axes of the conventional cell."], "structure": {"cell": {"a": 3.742, "c": 6.604}, "sites": [["Ca", "1a", 0, 0, 0], ["Be", "2d", "1/3", "2/3", 0.3777], ["P", "2d", "1/3", "2/3", 0.7158]], "relaxed_in": "r²SCAN", "starting_structure": "a calculated one from the Materials Project"}, "values": {"conductivity_W_per_m_K": 10, "conductivity_by_axis_W_per_m_K": {"a": 12, "b": 12, "c": 7.7}, "isotopically_pure_conductivity_W_per_m_K": 10, "conductivity_in_100_nm_grains_W_per_m_K": 8.2, "conductivity_by_axis_within_one_100_nm_grain_W_per_m_K": {"a": 9.4, "b": 9.4, "c": 5.7}, "frequency_below_which_heat_is_carried_in_100_nm_grains_cm-1": {"50%": 164, "90%": 276}, "percent_of_heat_by_the_lowest_three_branches_in_100_nm_grains": 58, "lattice_thermal_diffusivity_mm2_per_s": 4.2, "isochoric_heat_capacity_MJ_per_m3_K": 2.45, "heat_carriers": {"median_free_path_nm": 13, "median_speed_km_per_s": 3.7, "median_lifetime_ps": 3.5, "percent_of_heat_capacity_that_carries_half_the_heat": 4.6}, "frequency_below_which_heat_is_carried_cm-1": {"50%": 146, "90%": 268}, "percent_of_heat_by_frequency_cm-1": {"0 to 50": 11, "50 to 100": 18, "100 to 150": 22, "150 to 200": 18, "200 to 250": 16, "250 to 300": 9, "over 300": 5}, "percent_of_heat_by_branch": {"1": 23, "2": 19, "3": 22, "4": 10, "5": 9, "6": 4, "7 to 15": 13}, "modes_that_carry_the_most_heat": [{"branch": 3, "at": "q = (1/17, 0, 0)", "equivalent_wavevectors": 6, "frequency_cm-1": 52, "speed_km_per_s": 8.6, "lifetime_ps": 15, "percent_of_heat": 2.4}, {"branch": 3, "at": "q = (0, 1/17, 1/9)", "equivalent_wavevectors": 6, "frequency_cm-1": 64, "speed_km_per_s": 7.6, "lifetime_ps": 16, "percent_of_heat": 1.7}, {"branch": 2, "at": "q = (1/17, 0, 0)", "equivalent_wavevectors": 6, "frequency_cm-1": 33, "speed_km_per_s": 5.4, "lifetime_ps": 26, "percent_of_heat": 1.7}, {"branch": 3, "at": "q = (0, 0, 1/9)", "equivalent_wavevectors": 2, "frequency_cm-1": 47, "speed_km_per_s": 8.4, "lifetime_ps": 32, "percent_of_heat": 1.7}, {"branch": 1, "at": "q = (1/17, 0, 0)", "equivalent_wavevectors": 6, "frequency_cm-1": 29, "speed_km_per_s": 4.9, "lifetime_ps": 30, "percent_of_heat": 1.6}, {"branch": 1, "at": "q = (1/17, 0, 1/9)", "equivalent_wavevectors": 6, "frequency_cm-1": 37, "speed_km_per_s": 4.4, "lifetime_ps": 40, "percent_of_heat": 1.5}, {"branch": 2, "at": "q = (1/17, 0, 1/9)", "equivalent_wavevectors": 6, "frequency_cm-1": 42, "speed_km_per_s": 5.2, "lifetime_ps": 27, "percent_of_heat": 1.4}, {"branch": 1, "at": "q = (0, 1/17, 1/9)", "equivalent_wavevectors": 6, "frequency_cm-1": 43, "speed_km_per_s": 5.3, "lifetime_ps": 23, "percent_of_heat": 1.2}], "heat_capacity_weighted_anharmonic_linewidth_percent_of_frequency": 1.8, "cubic_forces_at_classical_thermal_displacements_percent_of_harmonic": 27, "four_phonon_percent_of_heat_carrying_phonons_scattering": 12, "tunnelling_percent_of_conductivity": 2}, "ground_state": {"method": "r²SCAN", "program": "dft", "energy_above_hull_meV_per_atom": 0, "magnetic_order": "none"}, "notes_on_the_results": {"notes": ["The conductivity would be 17% higher without four-phonon scattering, and 3% lower in the relaxation-time approximation.", "Our own correction for the longest sound waves, which phono3py's mesh samples poorly, gives 6% of the conductivity.", "By the fitted force constants, the lowest optical mode at Γ is 154 cm⁻¹, moving the atoms mostly perpendicular to c, with 78% of its kinetic energy on P and 22% on Be; and the lowest mode of the waves that double the cell, at A, is 88 cm⁻¹, moving the atoms mostly perpendicular to c, with 48% of its kinetic energy on P, 42% on Ca and 11% on Be. A mode can be low because its atoms are heavy, so these shares needn't show which atom is held most loosely.", "A separate calculation of its harmonic spectrum, by frozen waves, found no imaginary mode at its own wavevectors.", "The remaining notes are on the crystal's structure and ground state.", "At its size, the gap in r²SCAN is typically 20 to 40% too narrow, by our tests, and can be under half the real one."]}, "run_times": {"this_property": ["Drawing of randomly displaced supercells: 1 s on 4 vCPUs (AMD EPYC).", "r²SCAN single point, 112 runs: from 7 s (20 atoms, 20 k-points) to 16 s (30 atoms, 18 k-points) on 4 vCPUs (AMD EPYC), summing to 21 min.", "r²SCAN single point, 6 runs: from 7 s (25 atoms, 30 k-points) to 10 s (30 atoms, 36 k-points) on 16 vCPUs (AMD EPYC), summing to 49 s.", "r²SCAN DFPT permittivity and Born charges with their ground state (5 atoms, 196 k-points, 600-point k-mesh for the density and further k-points of its own for the field's response): 32 s on 4 vCPUs (AMD EPYC).", "phono3py and FourPhonon, phonon Boltzmann transport with three-phonon scattering and randomly sampled four-phonon processes, after a fit of force constants to given forces (5 atoms, 2,601 three-phonon q-points): 2.9 min on 16 vCPUs (AMD EPYC).", "Together these used 2.4 vCPU-hours."]}}